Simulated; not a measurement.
{"formula": "Hf3Rh2Pd", "space_group": "Cmmm", "property": "plasma frequency and Fermi velocity", "method": {"name": "r²SCAN", "program": "The DFT code and BoltzTraP2 26.3.1", "known_error": "In our tests on 28 metals, its plasma frequencies missed the measured ones by 13% in the median and were mostly too high, most of all in the magnets Fe and FeSn, at 1.7 and 2.6 times the measured."}, "notes": ["BoltzTraP2 interpolated the bands from 822 irreducible k-points. The sums over the Fermi surface are at 300 K, without spin–orbit coupling. The plasma frequency is Drude's, unscreened. All electrons are taken to have one mean free path λ, which isn't calculated. Correlations that make electrons heavier are left out."], "values": {"plasma_frequency_eV": 5.56, "rms_fermi_velocity_1e5_m_per_s": 4.89, "resistivity_times_mean_free_path_1e-16_ohm_m2": 8.22, "lowest_plasma_frequency_eV": 5.06, "highest_plasma_frequency_eV": 5.87, "resistivity_times_mean_free_path_along_best_axis_1e-16_ohm_m2": 7.36, "resistivity_times_mean_free_path_along_worst_axis_1e-16_ohm_m2": 9.93}, "structure": {"cell": {"a": 4.697, "b": 14.072, "c": 3.181}, "sites": [["Hf", "2a", 0, 0, 0], ["Hf", "4i", 0, 0.3314, 0], ["Rh", "4j", 0, 0.1683, 0.5], ["Pd", "2c", 0.5, 0, 0.5]], "relaxed_in": "r²SCAN", "starting_structure": "a calculated one from the Alexandria database"}, "ground_state": {"method": "r²SCAN", "program": "dft", "energy_above_hull_meV_per_atom": 76, "magnetic_order": "none"}, "notes_on_the_results": {"notes": ["The plasma frequency is 5.87 eV along c, 5.73 along a and 5.06 along b, with a root mean square of 5.56. On their own k-mesh, these sums have 0.87 states per eV and atom at the Fermi level.", "The resistivity times λ is 7.36 × 10⁻¹⁶ Ω m² along c, 7.79 along a and 9.93 along b, with a harmonic mean of 8.22."]}, "run_times": {"this_property": ["r²SCAN single point with band energies (6 atoms, 432 k-points, bands at 140 k-points): 31 s on 4 vCPUs (Intel Xeon).", "r²SCAN single point with band energies, 4 runs (6 atoms, 432 k-points): from 5 s (bands at 336 k-points) to 14 s (bands at 320 k-points) on 16 vCPUs, summing to 38 s.", "BoltzTraP2, band interpolation and Boltzmann transport, 3 runs (6 atoms): from 6 s (7 bands, 140 irreducible k-points) to 10 s (8 bands, 822 irreducible k-points) on 4 vCPUs (Intel Xeon), summing to 23 s.", "Together these used 14 vCPU-minutes."]}}